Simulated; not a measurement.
{"formula": "La2Rh3PdSn4", "space_group": "P-4m2", "property": "Mössbauer parameters", "of": {"nucleus": "119Sn"}, "method": {"name": "r²SCAN", "program": "dft", "known_error": "In our tests its isomer shifts missed 27 measured ones by 0.12 mm/s on average, and its splittings were typically a quarter off, and too large for tin(II)."}, "notes": ["The parameters are for atoms at rest. Velocities are for the γ ray of 23.87 keV. The splitting has the sign of eQVzz, for the excited level's tabulated quadrupole moment Q of −132 mb (Stone, IAEA, INDC(NDS)-0833, 2021). A site's number counts its element's sites in the structure's order.", "The isomer shift is against CaSnO₃ or SnO₂, from the density at the nucleus by a straight line that is fitted to the measured shifts of 27 sites. How well it ranks similar crystals hasn't been tested.", "Spin–orbit coupling is left out, which can move the gradients at and beside Sn. In our tests it moved some heavy elements' by next to nothing, and Bi's in Bi₂Se₃ by over half.", "Where the asymmetry is near 1, the signs and Vzz's axis say little."], "values": {"sites": {"Sn1": {"isomer_shift_mm_per_s": 1.66, "quadrupole_splitting_mm_per_s": 0.71, "Vzz_1e21_V_per_m2": -8.57, "asymmetry": 0, "Vzz_axis": "along c"}, "Sn2": {"isomer_shift_mm_per_s": 1.67, "quadrupole_splitting_mm_per_s": 0.75, "Vzz_1e21_V_per_m2": -9.02, "asymmetry": 0, "Vzz_axis": "along c"}, "Sn3": {"isomer_shift_mm_per_s": 1.69, "quadrupole_splitting_mm_per_s": -0.48, "Vzz_1e21_V_per_m2": 5.25, "asymmetry": 0.82, "Vzz_axis": "at right angles to c"}}, "mean_isomer_shift_mm_per_s": 1.68}, "structure": {"cell": {"a": 4.59, "c": 10.497}, "sites": [["La", "2g", 0, 0.5, 0.2484], ["Rh", "1a", 0, 0, 0], ["Rh", "2g", 0, 0.5, 0.6279], ["Pd", "1b", 0.5, 0.5, 0], ["Sn", "1c", 0.5, 0.5, 0.5], ["Sn", "1d", 0, 0, 0.5], ["Sn", "2g", 0, 0.5, 0.8732]], "relaxed_in": "r²SCAN", "starting_structure": "a calculated one from the Alexandria database"}, "ground_state": {"method": "r²SCAN", "program": "dft", "energy_above_hull_meV_per_atom": 14, "magnetic_order": "none"}, "notes_on_the_results": {"notes": ["By Löwdin's projections, Sn1's valence shell holds 1.33 s and 2.72 p electrons, of which the p orbital along the axis of Vzz holds 1.00 electrons, and the two across it 0.86 each on average; Sn2's valence shell holds 1.33 s and 2.72 p electrons, of which the p orbital along the axis of Vzz holds 1.00 electrons, and the two across it 0.86 each on average; Sn3's valence shell holds 1.36 s and 2.83 p electrons, of which the p orbital along the axis of Vzz holds 0.94 electrons, and the two across it 0.94 each on average. These counts move charge from anions to cations, so they compare only between sites with like neighbours, and to about 0.03 electron. In our tests an imbalance of under 0.2 electron followed the gradient poorly. In a few test crystals an s electron was worth about +3.6 mm/s of shift, and a p electron −0.4."]}, "run_times": {"this_property": ["r²SCAN single point with electric field gradients (10 atoms, 1,800 k-points): 31 s on 16 vCPUs (AMD EPYC).", "r²SCAN single point with electric field gradients (10 atoms, 800 k-points): 61 s on 4 vCPUs (AMD EPYC).", "r²SCAN single point (10 atoms, 384 k-points): 40 s on 4 vCPUs (AMD EPYC).", "Together these used 15 vCPU-minutes."]}}